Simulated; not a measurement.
{"material": "amorphous Sb₂₉Ge₂₁S₅₀", "family": "selector and phase-change alloys", "design": {"base": "S", "second": "Ge", "second_percent": 21, "third": "Sb", "third_percent": 29, "fourth": null, "fourth_percent": 0}, "nominal_atomic_percent": {"Ge": 21.0, "S": 50.0, "Sb": 29.0}, "method": "One cell of this glass, which learned potentials quenched from the melt and DFT then relaxed. One cell's values scatter about the glass's. The melts were cooled under a load, which was chosen to bring six trial glasses near their measured densities. So fast a quench leaves more disorder than a real glass has, and the composition may really crystallise or unmix. VASP then calculated the cells in r²SCAN+rVV10 at one k-point, without spin. A cell counts as relaxed if no force is over 0.15 eV/Å. A learned potential proposes how the ions follow a strain or a field, and directions in which it slides are pinned. That can leave one cell's modulus a fifth too high. The moduli are Voigt's averages, an upper bound. Neighbours are counted within 0.4 Å of the sum of their covalent radii but not across four-membered rings, and their means are over the atoms. The mean bond length averages each kind of bond's median. The formation energy is from the elements' crystals and molecules, whose runs had their own cutoff and k-meshes, with no correction. The electrons' responses are plain r²SCAN's. The spectrum is of independent electrons on a finer mesh, with the empty bands raised by HSE06's shift. Tauc's line is fitted where α is 100,000 to 400,000 per cm. The index is at 1550 nm, from that spectrum alone. The index leaves out the defects' absorption, below the Tauc gap or under 0.25 eV in r²SCAN. A nearly gapless cell's index can be a fifth from the others'.", "check_against_measurements": {"summary": "Against measurements on chalcogenide films and glasses, this method's mean error, and its root-mean-square error in a change, were: density 3% low and 4% (32 cases, and 1 with no value); Young's modulus 14% low and 20% (32 cases); index 7% high and 11% (18 cases); dielectric constant κ 4% high and 24% (8 cases, and 2 with no value); Tauc gap 22% low and 29% (27 cases). Over amorphous materials of all sorts, they were 1% high and 2% for 50 bond lengths, and 1% high and 13% for 53 coordination numbers. Between like materials the Tauc gap did no better than predicting no change. There were too few cases to judge dielectric constant κ. No formation energy or thermal conductivity was compared.", "properties": {"density": {"bar": "met", "least_change_taken_as_resolved": "10%"}, "Young's modulus": {"bar": "missed, with an error in a change of 20%, against a bar of 13% and 44% for predicting no change", "least_change_taken_as_resolved": "22%"}, "refractive index": {"bar": "missed, with an error in a change of 11%, against a bar of 3.5% and 22% for predicting no change", "least_change_taken_as_resolved": "13%"}, "mean bond length": {"bar": "missed, with an error in a change of 2.7% among films, against a bar of 2% and 22% for predicting no change", "least_change_taken_as_resolved": "4%"}, "mean coordination number": {"bar": "missed, with an error in a change of 13% (15% among films), against a bar of 10% and 69% for predicting no change", "least_change_taken_as_resolved": "17%"}}, "failed": {"Tauc gap, between like materials": "an error in a change of 29%, against a bar of 9% and 24% for predicting no change"}}, "atoms_in_the_cell": {"Ge": 21, "S": 51, "Sb": 30}, "density_g_per_cm3": 4.032, "youngs_modulus_gpa": 22.968, "mean_coordination": 2.706, "mean_bond_length_angstrom": 2.452, "formation_energy_ev_per_atom": -0.162, "refractive_index": 3.053, "tauc_gap_ev": 1.199, "bulk_modulus_gpa": 16.584, "shear_modulus_gpa": 9.049, "hse06_gap_between_levels_at_gamma_ev": 0.518, "failures": ["It gave no response to a field. Its ε∞ was very uneven or far too large, as a level in the gap can make it, and is left out."], "structure_from_the_learned_potential": {"cubic_cell_side_angstrom": 14.055, "positions_angstrom": {"Ge": [[0.88, 5.677, 8.394], [8.949, 4.298, 11.806], [9.937, 6.753, 6.29], [0.406, 6.165, 2.51], [11.616, 10.811, 0.96], [11.822, 2.399, 11.683], [7.104, 6.428, 7.889], [10.473, 2.846, 0.628], [6.915, 10.24, 11.009], [3.358, 10.408, 5.922], [5.375, 3.213, 11.675], [13.055, 5.366, 5.637], [10.325, 7.972, 9.702], [11.237, 0.936, 8.49], [1.04, 1.711, 8.678], [0.421, 8.826, 0.341], [8.395, 10.063, 2.376], [12.85, 3.451, 0.948], [3.302, 2.874, 8.237], [0.786, 2.618, 2.183], [6.741, 6.235, 1.201]], "S": [[10.812, 4.032, 10.561], [3.995, 3.548, 6.229], [13.583, 13.92, 0.872], [7.436, 8.045, 13.983], [2.302, 2.086, 0.651], [13.625, 7.137, 4.36], [7.155, 12.431, 11.564], [11.752, 9.813, 9.124], [7.997, 8.193, 3.557], [10.517, 1.297, 13.089], [13.405, 9.977, 1.979], [8.865, 8.197, 7.756], [6.605, 12.981, 6.119], [9.241, 1.39, 5.682], [1.859, 0.881, 10.741], [2.539, 12.659, 2.104], [1.602, 10.295, 13.214], [3.145, 5.005, 9.211], [9.349, 1.938, 2.262], [9.143, 9.596, 11.145], [13.592, 3.085, 12.889], [12.456, 0.71, 10.392], [4.977, 7.33, 2.184], [10.036, 9.258, 0.992], [1.819, 7.568, 1.539], [11.915, 6.281, 7.348], [1.413, 6.795, 11.645], [4.421, 8.683, 9.2], [5.757, 7.467, 6.067], [12.725, 5.673, 1.191], [4.862, 1.171, 12.805], [4.951, 10.542, 4.352], [1.718, 4.467, 3.051], [8.235, 6.254, 11.035], [0.123, 3.756, 9.713], [1.497, 10.288, 4.706], [8.932, 11.648, 8.034], [11.045, 9.873, 4.804], [5.505, 5.059, 13.4], [0.875, 4.483, 6.39], [7.636, 2.581, 11.416], [8.505, 5.06, 6.599], [11.77, 12.997, 7.579], [9.5, 4.733, 13.943], [12.378, 2.46, 7.293], [0.755, 1.33, 3.985], [11.739, 4.125, 4.291], [10.899, 12.607, 2.082], [5.116, 1.794, 9.122], [1.177, 9.46, 8.397], [11.967, 11.384, 12.872]], "Sb": [[8.398, 12.523, 13.699], [4.179, 0.087, 10.69], [13.208, 7.455, 12.439], [10.415, 7.72, 3.77], [7.298, 13.432, 8.422], [0.166, 13.015, 7.046], [6.14, 2.395, 5.727], [9.599, 11.743, 4.068], [6.869, 13.487, 2.876], [1.536, 11.808, 9.296], [5.758, 6.271, 11.253], [10.34, 11.572, 10.031], [7.024, 4.367, 3.718], [5.178, 2.94, 1.977], [6.886, 10.468, 5.871], [5.636, 10.726, 8.611], [6.328, 11.216, 1.151], [4.573, 0.834, 3.873], [1.87, 4.363, 11.395], [7.394, 1.237, 0.734], [13.809, 10.136, 6.477], [11.625, 1.763, 5.093], [13.764, 10.209, 11.559], [4.668, 6.0, 4.167], [1.831, 13.798, 0.031], [3.557, 12.597, 7.432], [0.319, 13.077, 3.056], [3.429, 7.991, 7.091], [5.461, 8.764, 12.791], [8.752, 1.915, 8.035]]}}, "structure_relaxed_by_dft": {"cubic_cell_side_angstrom": 14.104, "positions_angstrom": {"Ge": [[0.83, 5.686, 8.367], [8.99, 4.258, 11.79], [10.03, 6.794, 6.267], [0.449, 6.156, 2.423], [11.634, 10.984, 0.987], [11.838, 2.292, 11.679], [7.211, 6.513, 7.945], [10.545, 2.817, 0.583], [7.039, 10.154, 11.063], [3.298, 10.429, 5.844], [5.376, 3.161, 11.773], [13.144, 5.369, 5.572], [10.465, 8.004, 9.739], [11.308, 0.911, 8.391], [1.093, 1.706, 8.817], [0.354, 8.891, 0.357], [8.392, 10.17, 2.44], [12.931, 3.377, 0.885], [3.305, 2.967, 8.383], [0.829, 2.608, 2.149], [6.808, 6.187, 1.276]], "S": [[10.864, 3.96, 10.564], [4.119, 3.771, 6.453], [13.68, 13.976, 0.86], [7.586, 7.957, 14.104], [2.383, 2.069, 0.653], [13.706, 7.134, 4.276], [7.092, 12.372, 11.654], [11.825, 9.867, 9.113], [8.092, 8.274, 3.612], [10.535, 1.228, 13.122], [13.388, 10.036, 1.996], [8.983, 8.24, 7.741], [6.593, 13.023, 6.196], [9.209, 1.44, 5.63], [1.896, 1.101, 10.966], [2.564, 12.742, 2.19], [1.527, 10.361, 13.249], [3.074, 5.126, 9.36], [9.432, 1.992, 2.278], [9.328, 9.548, 11.284], [13.653, 2.94, 12.865], [12.461, 0.629, 10.34], [5.045, 7.357, 2.226], [9.98, 9.508, 0.915], [1.819, 7.634, 1.481], [12.027, 6.314, 7.284], [1.025, 6.926, 11.431], [4.392, 8.688, 9.216], [5.799, 7.573, 6.092], [12.864, 5.633, 1.055], [4.962, 1.06, 12.902], [4.983, 10.593, 4.375], [1.793, 4.481, 2.965], [8.318, 6.236, 11.028], [0.068, 3.747, 9.688], [1.444, 10.205, 4.622], [8.862, 11.59, 8.165], [11.067, 9.978, 4.918], [5.609, 5.047, 13.458], [0.912, 4.482, 6.328], [7.653, 2.568, 11.381], [8.577, 5.13, 6.636], [11.713, 12.992, 7.48], [9.556, 4.694, 13.929], [12.489, 2.401, 7.18], [0.698, 1.369, 3.99], [11.781, 4.183, 4.231], [11.012, 12.765, 2.198], [5.096, 1.795, 9.232], [1.167, 9.353, 8.372], [12.012, 11.643, 12.972]], "Sb": [[8.332, 12.491, 13.747], [4.124, 0.101, 10.8], [13.034, 7.603, 12.556], [10.51, 7.842, 3.763], [7.347, 13.508, 8.485], [0.03, 12.84, 6.988], [6.209, 2.528, 5.928], [9.673, 11.864, 4.123], [6.94, 13.634, 3.007], [1.491, 11.685, 9.218], [5.822, 6.267, 11.317], [10.354, 11.555, 10.095], [7.14, 4.312, 3.782], [5.267, 2.976, 2.055], [6.815, 10.448, 6.043], [5.509, 10.806, 8.666], [6.279, 11.362, 1.304], [4.658, 0.938, 4.038], [1.675, 4.505, 11.451], [7.446, 1.299, 0.79], [13.803, 9.971, 6.409], [11.599, 1.792, 4.997], [13.689, 10.343, 11.659], [4.788, 6.022, 4.208], [1.9, 13.81, 0.064], [3.538, 12.579, 7.391], [0.299, 13.137, 3.066], [3.433, 8.029, 7.075], [5.625, 8.689, 12.92], [8.822, 1.93, 8.002]]}}, "run_times": ["melt and quench on a learned NEP in LAMMPS, and an anneal on PET-MAD-S 1.6, 6 runs (98 to 102 atoms): 728 to 781 s each on 4 vCPUs (Intel Xeon).", "r²SCAN+rVV10 relaxation in VASP, 6 runs (98 to 102 atoms): 571 to 1,803 s each on 16 vCPUs (AMD EPYC).", "r²SCAN response to a field in VASP, with no result: 5,773 s on 16 vCPUs (AMD EPYC).", "r²SCAN+rVV10 elastic constants in VASP, 6 runs (98 to 102 atoms): 699 to 1,225 s each on 16 vCPUs (AMD EPYC, Intel Xeon).", "HSE06 levels in VASP, 4 runs (98 to 102 atoms): 153 to 203 s each on 16 vCPUs (AMD EPYC, Intel Xeon).", "r²SCAN optical spectrum in VASP, 4 runs (98 to 102 atoms): 574 to 751 s each on 16 vCPUs (AMD EPYC).", "r²SCAN response to a field in VASP, 3 runs (98 to 102 atoms): 2,226 to 4,170 s each on 16 vCPUs (AMD EPYC).", "r²SCAN+rVV10 force constants in VASP, 3 runs (98 to 102 atoms): 678 to 908 s each on 16 vCPUs (AMD EPYC)."]}